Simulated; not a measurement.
{"formula": "CaTaSbO6", "space_group": "P-31c", "property": "orbital make-up of the electronic states", "method": {"name": "r²SCAN, with Löwdin's projections of the states", "program": "our DFT code", "known_error": "In our tests on 61 crystals, our DFT code and VASP agreed within 0.05 eV on a centre and 1 point on a share nine times in ten, but another choice of orbitals often changes a share by 10 to 60% of itself, and typically moves a centre by 0.1 eV, or by 0.3 for an early metal's d and 0.7 for a metal's p."}, "notes": ["Our DFT code projects the states on free atoms' orbitals, made orthogonal by Löwdin's method, and our own script averages over energy, so counts and shares are approximate.", "A shell's centre is the mean energy of the middle 80% of its filled states, over all its element's atoms, and its marks are the means around their 10% and 90% points. Its count includes its share of the bonds, so a formally empty shell has one too.", "What a shell has below the lowest energy that is counted, as in the 2s bands of N, O and F, is left out, so its count can be short.", "Energies are from the valence-band top, and states are counted down to −12 eV, or −17 for Sb 5s. A shell may have gaps between its marks, so its centre is a mean and needn't be a level. Weight in a distant band can pull a mark far out, and the centre too.", "The shares of the highest filled and the lowest empty state are means over any states that are degenerate with them. Those within 0.3 eV can differ, since a flatter band nearby can outweigh that state.", "The rest of the states lies in shells that aren't named, such as most elements' outer s, or in no orbital, as between the atoms. Most metals' empty p shells aren't projected on, so their neighbours' counts and shares take in part of that weight.", "The empty d shell of Ca is projected on for the shares, and not for the counts.", "The d shell of Ca is wide enough to take in part of the neighbours' states, so its weight in the filled states can be too high.", "These states are calculated without spin–orbit coupling, which would split Sb 5p and Ta 5d.", "The remaining notes are on the crystal's structure and ground state.", "In a wide-gap oxide of Ti, V, Nb, Ta, Mo or W, the gap in r²SCAN is typically 0 to 15% below the measured edge of absorption, by our tests."], "structure": {"cell": {"a": 5.287, "c": 9.955}, "sites": [["Ca", "2b", 0, 0, 0], ["Ta", "2c", "1/3", "2/3", 0.25], ["Sb", "2d", "2/3", "1/3", 0.25], ["O", "12i", -0.001, 0.3705, 0.1413]], "relaxed_in": "r²SCAN", "starting_structure": "a calculated one from the Alexandria database"}, "values": {"filled_shells": {"Ta 5d": {"electrons_per_atom": 2.3, "centre_eV": -3.2, "lower_mark_eV": -4.8, "upper_mark_eV": -1.3}, "Sb 5s": {"electrons_per_atom": 0.7, "centre_eV": -7.2, "lower_mark_eV": -7.3, "upper_mark_eV": -5.5}, "Sb 5p": {"electrons_per_atom": 1.0, "centre_eV": -4.15, "lower_mark_eV": -4.6, "upper_mark_eV": -2.2}, "O 2p": {"electrons_per_atom": 5.0, "centre_eV": -1.82, "lower_mark_eV": -4.5, "upper_mark_eV": -0.3}}, "shares_within_0.3_eV_of_the_valence_band_top_percent": {"O 2p": 97, "Ca 3d": 1, "Ta 5d": 1, "the rest": 2}, "shares_within_0.3_eV_of_the_conduction_band_bottom_percent": {"Ta 5d": 44, "Sb 5s": 23, "O 2p": 17, "Ca 3d": 1, "the rest": 15}, "shares_of_the_highest_filled_state_percent": {"O 2p": 97, "Ca 3d": 1, "the rest": 1}, "shares_of_the_lowest_empty_state_percent": {"Ta 5d": 47, "Sb 5s": 24, "O 2p": 14, "the rest": 14}}, "ground_state": {"method": "r²SCAN", "program": "our DFT code", "energy_above_hull_meV_per_atom": 63, "magnetic_order": "none"}, "run_times": {"this_property": ["Our DFT code, r²SCAN single point with density of states, 2 runs (18 atoms, 108 k-points, 864-point k-mesh for the density of states): 11 to 16 s each on 16 vCPUs (AMD EPYC).", "Of these, the runs added for the analysis of the shells (methods run: r²SCAN) used 4.3 vCPU-minutes.", "Of these, the runs added for the analysis of the band edges (methods run: r²SCAN) used 2.9 vCPU-minutes.", "A calculation may also rest on runs that weren't added for it."]}}